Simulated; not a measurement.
{"formula": "Ag2ZrF6", "space_group": "P4_2/mnm", "property": "dielectric response", "method": {"name": "r²SCAN perturbation theory, at 0 K", "program": "dft", "known_error": "In our tests against measurements, in r²SCAN, electronic permittivities under 5, in transition metals' compounds, were typically 10% off (4 crystals), and static ones under 20 were 4% off (85, mostly measured at room temperature)."}, "notes": ["The indices and the reflectance, at normal incidence, hold well below the gap and above the vibrations, and the polarisability is by Clausius and Mossotti's relation. A single permittivity is a mean over directions, and the single index and the reflectance follow from the mean electronic permittivity. The principal indices are listed lowest first, and the birefringence is their spread.", "Tensors have x along a and y in the plane of a and b, and a Born tensor is that of the atom at its site's listed position, with a row for each direction of the field. An element's sites are numbered in the structure's order.", "The listed frequencies are harmonic, at Γ and transverse, with each degenerate set given once, and a negative one is imaginary. Stability away from Γ wasn't calculated.", "The remaining notes are on the crystal's structure and ground state.", "r²SCAN puts Cu's and Ag's filled d levels too high, so such a compound's gap is typically 1 to 2 eV too narrow, and can close."], "caution": "Some of these results are doubtful; see the notes after them.", "structure": {"cell": {"a": 5.303, "c": 10.72}, "sites": [["Ag", "4e", 0, 0, 0.337], ["Zr", "2a", 0, 0, 0], ["F", "4f", 0.2686, 0.2686, 0], ["F", "8j", 0.3159, 0.3159, 0.3622]], "relaxed_in": "r²SCAN", "starting_structure": "a calculated one from the Alexandria database"}, "values": {"static_permittivity": 7.94, "electronic_permittivity": 2.46, "ionic_permittivity": 5.48, "refractive_index": 1.57, "principal_refractive_indices": [1.561, 1.561, 1.586], "birefringence": 0.025, "reflectance_below_the_gap": 0.049, "electronic_polarisability_Å3_per_formula_unit": 11.8, "static_permittivity_tensor": [[8.39, 0, 0], [0, 8.39, 0], [0, 0, 7.04]], "electronic_permittivity_tensor": [[2.44, 0, 0], [0, 2.44, 0], [0, 0, 2.52]], "born_charges_e": [{"site": "Ag", "mean": 1.38, "tensor": [[1.33, 0.15, 0], [0.15, 1.33, 0], [0, 0, 1.48]]}, {"site": "Zr", "mean": 4.79, "tensor": [[4.72, 0.25, 0], [0.25, 4.72, 0], [0, 0, 4.94]]}, {"site": "F1", "mean": -1.27, "tensor": [[-1.46, -0.83, 0], [-0.83, -1.46, 0], [0, 0, -0.89]]}, {"site": "F2", "mean": -1.25, "tensor": [[-1.12, -0.5, -0.36], [-0.5, -1.12, -0.36], [-0.36, -0.36, -1.53]]}], "infrared_active_frequencies_cm-1": [24, 75, 93, 123, 163, 173, 188, 208, 241, 457, 462, 465], "permittivity_that_each_adds": [0.11, 1.98, 0.34, 0.74, 0.21, 0.51, 0.04, 0.21, 0.24, 0.78, 0.32, 0.0], "other_optical_frequencies_cm-1": [-26, -12, 26, 56, 64, 95, 105, 106, 107, 114, 114, 156, 196, 208, 212, 221, 236, 237, 285, 447, 449, 453, 554, 576, 577], "highest_polar_longitudinal_frequency_cm-1": 563}, "ground_state": {"method": "r²SCAN", "program": "dft", "energy_above_hull_meV_per_atom": 53, "magnetic_order": "none"}, "notes_on_the_results": {"notes": ["Of the 5.48 that the ions add to the mean permittivity, 1.98 comes from the vibration at 75 cm⁻¹ (kinetic energy 48% F and 44% Ag), 0.78 from that at 457 cm⁻¹ (73% F and 27% Zr) and 0.74 from that at 123 cm⁻¹ (47% Ag, 31% F and 22% Zr).", "The lowest optical vibration's kinetic energy is 100% F, and the highest one's 100% F.", "The lowest frequency is too near zero to tell whether the crystal would distort, since for such a vibration a real one under 29 cm⁻¹ can't be told from an imaginary one.", "By site, the lowest vibration's kinetic energy is 53% F2 and 47% F1.", "The structure's symmetry forbids piezoelectricity.", "The remaining notes are on the crystal's structure and ground state.", "The crystal lies 53 meV per atom above another structure of this formula, one built by analogy with a form of K₂ZrF₆, in space group C2/c."]}, "run_times": {"this_property": ["r²SCAN DFPT Γ-point phonons, permittivity and Born charges with their ground state (18 atoms, 75 k-points, further k-points of its own for the field's response): 63 s on 16 vCPUs (Intel Xeon)."]}}